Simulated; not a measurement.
{"formula": "SrAgScSe3", "space_group": "Pnma", "property": "spin–orbit splittings at the band edges", "method": {"name": "r²SCAN with spin–orbit coupling", "program": "dft", "known_error": "In our tests on 11 semiconductors with no atom heavier than tellurium, r²SCAN's split-off energies were typically 5% under the measured ones (in Carrier and Wei, arXiv:cond-mat/0403409), while its gaps are usually too narrow, and its spin splittings have had only one test against measurement (Sakano et al., arXiv:1205.3005)."}, "notes": ["The bands, and so the gap, were made self-consistent with spin–orbit coupling, with no atom moved.", "The crystal has an inversion, which with time reversal keeps every level twofold, so no band's spins are split.", "The remaining notes are on the crystal's structure and ground state.", "r²SCAN puts Cu's and Ag's filled d levels too high, so such a compound's gap is typically 0.6 to 1.1 eV too narrow, and can close."], "values": {"r²SCAN_gap_without_the_coupling_eV": 1.16, "r²SCAN_gap_with_the_coupling_eV": 1.13, "valence_top_at": "Γ", "conduction_bottom_at": "Γ", "valence_spin_splitting_meV": 0, "valence_spin_splitting_coefficient_α_eV_Å": 0, "conduction_spin_splitting_meV": 0, "conduction_spin_splitting_coefficient_α_eV_Å": 0}, "structure": {"cell": {"a": 13.66, "b": 4.068, "c": 10.499}, "sites": [["Ag", "4c", 0.0043, 0.25, 0.0917], ["Sr", "4c", 0.2692, 0.25, 0.5481], ["Sc", "4c", 0.4857, 0.25, 0.8328], ["Se", "4c", 0.1181, 0.25, 0.8651], ["Se", "4c", 0.1427, 0.25, 0.2622], ["Se", "4c", 0.4017, 0.25, 0.0657]], "relaxed_in": "r²SCAN", "starting_structure": "a calculated one from the Open Quantum Materials Database"}, "ground_state": {"method": "r²SCAN", "program": "dft", "energy_above_hull_meV_per_atom": 16, "magnetic_order": "none"}, "notes_on_the_results": {"notes": ["Without the coupling, neither edge is a threefold level that lies clear of the other bands, so no split-off energy is given."]}, "run_times": {"this_property": ["r²SCAN+SOC single point with band energies (24 atoms, 20 k-points, with a search for the band edges over many further k-points): 42 s on 16 vCPUs (Intel Xeon)."]}}